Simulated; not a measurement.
{"formula": "In3Ga5O12", "space_group": "Ia-3d", "property": "orbital make-up of the electronic states", "method": {"name": "r²SCAN, with Löwdin's projections of the states", "program": "our DFT code", "known_error": "In our tests on 61 crystals, our DFT code and VASP agreed within 0.05 eV on a centre and 1 point on a share nine times in ten, but another choice of orbitals often changes a share by 10 to 60% of itself, and typically moves a centre by 0.1 eV, or by 0.3 for an early metal's d and 0.7 for a metal's p."}, "notes": ["Our DFT code projects the states on free atoms' orbitals, made orthogonal by Löwdin's method, and our own script averages over energy, so counts and shares are approximate.", "A shell's centre is the mean energy of the middle 80% of its filled states, over all its element's atoms, and its marks are the means around their 10% and 90% points. Its count includes its share of the bonds, so a formally empty shell has one too.", "What a shell has below the lowest energy that is counted, as in the 2s bands of N, O and F, is left out, so its count can be short.", "Energies are from the valence-band top, and states are counted down to −12 eV, or −17 for In 5s and Ga 4s. A shell may have gaps between its marks, so its centre is a mean and needn't be a level. Weight in a distant band can pull a mark far out, and the centre too.", "The shares of the highest filled and the lowest empty state are means over any states that are degenerate with them. Those within 0.3 eV can differ, since a flatter band nearby can outweigh that state.", "The rest of the states lies in shells that aren't named, such as most elements' outer s, or in no orbital, as between the atoms.", "These states are calculated without spin–orbit coupling, which would split In 5p.", "The remaining notes are on the crystal's structure and ground state.", "The gap of an oxide of Zn, Cd, In or tetravalent Sn in r²SCAN is often half the real one."], "values": {"filled_shells": {"In 5s": {"electrons_per_atom": 0.6, "centre_eV": -4.41, "lower_mark_eV": -5.5, "upper_mark_eV": -2.6}, "In 5p": {"electrons_per_atom": 0.7, "centre_eV": -2.74, "lower_mark_eV": -4.3, "upper_mark_eV": -1.1}, "Ga 4s": {"electrons_per_atom": 0.5, "centre_eV": -5.21, "lower_mark_eV": -6.6, "upper_mark_eV": -2.9}, "Ga 4p": {"electrons_per_atom": 0.8, "centre_eV": -3.1, "lower_mark_eV": -5.2, "upper_mark_eV": -1.1}, "O 2p": {"electrons_per_atom": 4.9, "centre_eV": -1.99, "lower_mark_eV": -4.9, "upper_mark_eV": -0.2}}, "shares_within_0.3_eV_of_the_valence_band_top_percent": {"O 2p": 96, "the rest": 3}, "shares_within_0.3_eV_of_the_conduction_band_bottom_percent": {"In 5s": 38, "Ga 4s": 23, "O 2p": 8, "Ga 4p": 2, "In 5p": 2, "the rest": 29}, "shares_of_the_highest_filled_state_percent": {"O 2p": 97, "the rest": 3}, "shares_of_the_lowest_empty_state_percent": {"In 5s": 41, "Ga 4s": 26, "O 2p": 3, "the rest": 30}}, "structure": {"cell": {"a": 12.109}, "sites": [["In", "24c", 0.125, 0, 0.25], ["Ga", "16a", 0, 0, 0], ["Ga", "24d", 0.375, 0, 0.25], ["O", "96h", 0.0251, 0.0562, 0.6514]], "relaxed_in": "r²SCAN", "starting_structure": "a calculated one from the Alexandria database"}, "ground_state": {"method": "r²SCAN", "program": "our DFT code", "energy_above_hull_meV_per_atom": 44, "magnetic_order": "none"}, "run_times": {"this_property": ["Our DFT code, r²SCAN single point with density of states (80 atoms, 3×3×3 k-mesh, 7×7×7 k-mesh for the density of states): 2.2 min on 16 vCPUs (AMD EPYC)."]}}